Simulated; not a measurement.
{"step": "MoHOF3* + H* → MoOF3* + H2*", "face": "Mo(110)", "about": "Part of a network of reactions for the thermal atomic layer deposition of Mo on itself. The slab was cut from the crystal at rev-vdW-DF2's lattice (a = 3.149 Å), and is 6.7 Å thick, with its lowest 50% of atoms held. In rev-vdW-DF2's tests of this slab with Cl, CO and an adatom, a finer k-mesh than the energies' moved an energy of adsorption by up to 0.03 eV (1.5%), a wider cell (where the site was the same) by 0.02 eV (0.8%), and more held layers by 0.02 eV (0.9%), where the percentages are of those energies' mean size. ", "method": "Plane-wave PAW DFT in our DFT code. rev-vdW-DF2 made the structures and vibrations, from starts that learned potentials proposed, and r²SCAN+rVV10, optB88-vdW and RPBE are single points on those structures. optB88-vdW is close kin to rev-vdW-DF2, so their agreement shows little, and RPBE has no dispersion, so it binds large fragments too weakly. A star marks what is adsorbed. Each fragment is alone in its cell on a clean face, where a film that grows is crowded and rough. Energies are electronic, with no zero-point energy unless they say so. The slab is Mo64, with its lowest 32 atoms held, in a cell of 1.12 nm² by 22.5 Å, with a dipole correction. Its k-mesh is 2×2 shifted for structures and 3×3 for energies, which are extrapolated from a Gaussian smearing of 0.2 eV. Each energy had a search for lower electronic states. rev-vdW-DF2's also tested for a magnet, and the other methods have spin only where it found one. Wavenumbers are with the slab held still, so by the reduced mass the stretch of a bond to one of its atoms is too low, by up to about half where that atom is much the lighter. Reactants and products are each at their lowest found, and apart, from runs that aren't among those timed here. For a metal complex that any cycle doses, a whole silane, H2, O2, O3 and N2O, that is only among the forms in which it lands from the gas. Atoms count as bonded within 1.22 times the sum of their covalent radii plus 0.1 Å, and hollows of different stacking aren't told apart.", "search": "The learned potential PET-MAD began 36 scans and 80 guesses with the bonds half made, and refined the lowest. Another learned potential climbed from 32 copies of the lowest tops. DFT tried 1 of the lowest paths, and a lower one may exist. Moves between sites and conformers are taken to be faster than the step. One calculator jumped between all these structures, which is the likely cause of any warning on its trajectory's energy.", "known_errors": ["Against 15 barriers of small molecules on Ru, Rh, Ir and NiAl, derived from measurements (three are those of functionals that match molecular beams, one of them RPBE), the mean absolute error was 0.41 eV (46% of the mean size) in rev-vdW-DF2, 0.50 (55%) in r²SCAN+rVV10, 0.35 (39%) in optB88-vdW and 0.16 (18%) in RPBE. On average rev-vdW-DF2 put the 7 from the gas 0.56 eV (77%) too low, the 5 splittings on the surface 0.29 eV (31%) too low and the 3 recombinations 0.28 eV (22%) too high. In rev-vdW-DF2, 29 differences between them of over 0.2 eV (0.87 on average) were 58% off, and 86% had the right sign. So rev-vdW-DF2 missed our pass mark (0.2 eV and 25%, with differences under 50% off and 85% right in sign). RPBE met it. Trends between faces are barely tested. No measured case had a halogen, a precursor or a large ligand, or was on Mo or a silicide.", "In all 26 whole reactions that were checked against tabulated enthalpies (of metal halides, carbonyls and RuO₄), all four methods put the way from the gaseous precursor to the film too far uphill, by a mean 1.6 to 1.9 eV a molecule (47% to 57% of the mean size). Their spread doesn't show this error, and how it's shared among the steps is unknown.", "A random 162 steps were searched again on PET-MAD alone, about three times as hard and from another seed. In rev-vdW-DF2 its top was over 0.1 eV lower (about 14% of a typical barrier) in 24, and that much higher in 11. Only 10 of the lower ones were converged saddles that lead to the products, and those were at most 0.5 eV lower.", "As a test of the program alone, VASP made r²SCAN+rVV10 single points on the same structures for 1099 steps of smaller fragments without spin. Its barriers differed from our DFT code's by a mean 0.004 eV (0.6% of their mean size), and by at most 0.03."], "outcome": "On the lowest proposed path DFT couldn't converge this step's saddle, so the barrier is only an estimate, which may be too high or too low. The top is no stationary point: DFT relaxed it with its reacting coordinates held where PET-MAD's path was highest, and with springs on any other bond within the adsorbate that was about to part. ", "reaction_energy_eV": {"rev-vdW-DF2": 0.34, "r²SCAN+rVV10": 0.45, "optB88-vdW": 0.32, "RPBE": 0.07, "range": "0.38 eV, 129% of their mean size (0.13 eV without RPBE)", "signs": "agree"}, "in_rev-vdW-DF2": {"apart": {"MoHOF3*": "Mo to 4 Mo; F to 1 Mo (×2); H to 1 Mo; O to 3 Mo", "H*": "H to 3 Mo", "MoOF3*": "Mo to 4 Mo; F to 1 Mo (×2); O to 1 Mo", "H2*": "H to 1 Mo (×2)"}, "at_the_top": {"bonds_to_the_slab_Å": {"Mo1–Mo(s)": [2.52, 2.6, 2.95, 3.05], "F2–Mo(s)": [2.3], "F3–Mo(s)": [2.21, 2.38], "H5–Mo(s)": [1.89], "O6–Mo(s)": [2.09, 2.14, 2.2], "H7–Mo(s)": [1.88]}, "own_bonds_Å": {"Mo1–F2": 2.0, "Mo1–F3": 2.19, "Mo1–F4": 1.9, "Mo1–O6": 2.13, "H5–H7": 0.9}, "bader_charge_e": -1.92, "bader_charges_e": {"Mo1": 1.35, "F2": -0.68, "F3": -0.71, "F4": -0.63, "H5": -0.05, "O6": -1.1, "H7": -0.1}, "work_function_eV": {"clean": 4.84, "with_it": 5.05}, "d_band_centre_of_the_bonded_atoms_when_clean_eV": -0.21, "largest_move_of_a_slab_atom_Å": 0.14, "wavenumbers_cm-1": "56 87 117 127 147 166 173 204 250 254 331 338 347 369 373 459 466 593 893 1552 2269", "structure_Å": "Mo1 0.00 0.00 2.00; F2 -1.35 1.43 2.36; F3 -1.92 -1.05 1.84; F4 1.44 0.20 3.23; H5 2.82 1.47 1.68; O6 0.58 -1.96 1.40; H7 3.68 1.55 1.95; Mo(s) -0.80 -1.21 -0.05; Mo(s) -1.66 1.50 0.08; Mo(s) 2.05 -1.23 0.11; Mo(s) 1.07 1.34 0.05; Mo(s) -3.47 -1.12 0.04; Mo(s) 3.82 1.36 0.08; Mo(s) 0.27 -3.73 0.12"}}, "run_times": ["a search for a fragment's poses with the learned potential PET-MAD (70 atoms): 541 s on 16 vCPUs (Intel Xeon).", "a search for a step's saddles with the learned potential PET-MAD (71 atoms): 1,854 s on 16 vCPUs (AMD EPYC).", "rev-vdW-DF2 search for a saddle and its ends in our DFT code, with the learned potential PET-MAD choosing the steps (71 atoms): 1,003 s on 16 vCPUs (AMD EPYC).", "rev-vdW-DF2 relaxation of a slab in our DFT code (64 atoms): 29 s on 16 vCPUs (AMD EPYC).", "rev-vdW-DF2 single point on a slab in our DFT code, with a search for lower electronic states, 3 runs (64 to 71 atoms): 19 to 337 s each on 16 vCPUs (AMD EPYC).", "r²SCAN+rVV10 single point on a slab in our DFT code, with a search for lower electronic states, 2 runs (64 to 71 atoms): 123 to 186 s each on 16 vCPUs (AMD EPYC).", "optB88-vdW single point on a slab in our DFT code, with a search for lower electronic states, 2 runs (64 to 71 atoms): 37 to 54 s each on 16 vCPUs (AMD EPYC).", "RPBE single point on a slab in our DFT code, with a search for lower electronic states, 2 runs (64 to 71 atoms): 32 to 34 s each on 16 vCPUs (AMD EPYC).", "searches for saddles and their ends with a learned potential, and not DFT (71 atoms): 30 s on one shared H100.", "rev-vdW-DF2 force constants of an adsorbate by finite differences in our DFT code, 2 runs (71 atoms): 200 to 436 s each on 16 vCPUs (AMD EPYC, Intel Xeon)."]}